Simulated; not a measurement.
{"formula": "W2MoTe4Se2", "space_group": "P-6m2", "property": "orbital make-up of the electronic states", "method": {"name": "r²SCAN+rVV10, with Löwdin's projections of the states", "program": "our DFT code", "known_error": "In our tests on 61 crystals, our DFT code and VASP agreed within 0.05 eV on a centre and 1 point on a share nine times in ten, but another choice of orbitals often changes a share by 10 to 60% of itself, and typically moves a centre by 0.1 eV, or by 0.3 for an early metal's d and 0.7 for a metal's p."}, "notes": ["Our DFT code projects the states on free atoms' orbitals, made orthogonal by Löwdin's method, and our own script averages over energy, so counts and shares are approximate.", "A shell's centre is the mean energy of the middle 80% of its filled states, over all its element's atoms, and its marks are the means around their 10% and 90% points. Its count includes its share of the bonds, so a formally empty shell has one too.", "Energies are from the valence-band top, and states are counted down to −17 eV. A shell may have gaps between its marks, so its centre is a mean and needn't be a level. Weight in a distant band can pull a mark far out, and the centre too.", "The shares of the highest filled and the lowest empty state are means over any states that are degenerate with them. Those within 0.3 eV can differ, since a flatter band nearby can outweigh that state.", "The rest of the states lies in shells that aren't named, such as most elements' outer s, or in no orbital, as between the atoms. Most metals' empty p shells aren't projected on, so their neighbours' counts and shares take in part of that weight.", "These states are calculated without spin–orbit coupling, which would split Se 4p, Te 5p and W 5d, and could mix or swap the make-up of the band edges.", "The remaining notes are on the crystal's structure and ground state.", "With spin–orbit coupling a gap in r²SCAN+rVV10 is usually too narrow, so it needn't be nearer the real one than the gap without."], "caution": "The crystal's structure or ground state is in some doubt; see the notes after the results.", "structure": {"cell": {"a": 3.457, "c": 21.459}, "sites": [["W", "2g", 0, 0, 0.3161], ["Mo", "1c", "1/3", "2/3", 0], ["Te", "2h", "1/3", "2/3", 0.2307], ["Te", "2h", "1/3", "2/3", 0.4015], ["Se", "2g", 0, 0, 0.075]], "relaxed_in": "r²SCAN+rVV10", "starting_structure": "a calculated one from the Alexandria database"}, "values": {"filled_shells": {"W 5d": {"electrons_per_atom": 5.2, "centre_eV": -2.45, "lower_mark_eV": -6.7, "upper_mark_eV": -0.5}, "Mo 4d": {"electrons_per_atom": 5.2, "centre_eV": -3.25, "lower_mark_eV": null, "upper_mark_eV": -1.2}, "Te 5s": {"electrons_per_atom": 1.8, "centre_eV": -11.4, "lower_mark_eV": -12.9, "upper_mark_eV": -6.3}, "Te 5p": {"electrons_per_atom": 4.1, "centre_eV": -3.28, "lower_mark_eV": -5.8, "upper_mark_eV": -0.9}, "Se 4p": {"electrons_per_atom": 4.2, "centre_eV": -3.83, "lower_mark_eV": -5.8, "upper_mark_eV": -1.9}}, "shares_within_0.3_eV_of_the_valence_band_top_percent": {"W 5d": 69, "Te 5p": 18, "Mo 4d": 4, "Se 4p": 2, "the rest": 6}, "shares_within_0.3_eV_of_the_conduction_band_bottom_percent": {"Mo 4d": 84, "Se 4p": 10, "the rest": 6}, "shares_of_the_highest_filled_state_percent": {"W 5d": 80, "Te 5p": 16, "the rest": 4}, "shares_of_the_lowest_empty_state_percent": {"Mo 4d": 84, "Se 4p": 9, "the rest": 7}}, "ground_state": {"method": "r²SCAN+rVV10", "program": "our DFT code", "energy_above_hull_meV_per_atom": 76, "magnetic_order": "none"}, "notes_on_the_results": {"notes": ["Part of Mo 4d lies far down, among the s bands, which pull its lower mark down to −7.5 eV, so that isn't given as a value.", "The remaining notes are on the crystal's structure and ground state.", "Another structure of this formula, one from the Materials Project in space group P3m1, lies 24 meV per atom below the crystal.", "In r²SCAN+rVV10, a gap as narrow as this crystal's is often half the real one, or less."]}, "run_times": {"this_property": ["Our DFT code, r²SCAN+rVV10 single point with density of states (9 atoms, 300 k-points, 1,083-point k-mesh for the density of states): 16 s on 16 vCPUs (AMD EPYC)."]}}